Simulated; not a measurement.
{"reaction": "Zr(OMe)3(OiPr) → Zr(OMe)2(OiPr) + OMe", "what": "Loss of OMe from isopropoxotrimethoxozirconium as a radical, in the gas", "ligands": {"OMe": "methoxo", "OiPr": "isopropoxo"}, "about": "Each species is calculated as one uncharged molecule in vacuum, in its lowest form found, whatever its form in a real solid, liquid or vapour. Molecules are chosen to fill series, and some have never been made.", "series": ["Loss of OMe from M(OMe)3(OiPr) as a radical, in the gas", "Loss of X from Zr(OiPr)X3 as a radical, in the gas", "Loss of OMe from Zr(OMe)3Z as a radical, in the gas"], "method": {"program": "The DFT code, in Gaussian basis sets, with all electrons and scalar relativity (X2C).", "structures": "Shapes, conformers and spins were searched with the learned potential OrbMol-v2. The lowest few of each spin were then relaxed in PBE0-D3(BJ), which also gave the harmonic vibrations. That used x2c-TZVPPall on C and H, and the energies' basis on other atoms.", "energies": "Single points on those structures, each with a search for lower electronic states, in x2c-TZVPPall (quadruple zeta from K on) with added diffuse functions, and with no counterpoise correction. Open shells are unrestricted, and so is a singlet where that lowers it. Each species has the spin that is lowest in ωB97M-V, which is the main method. ωB97M(2) is a double hybrid. Its second-order term can fail badly for a partly filled d shell, above all in the first row.", "CCSD(T)": "On restricted Hartree–Fock orbitals, in x2c-TZVPPall, plus MP2's change on going to x2c-QZVPPall with added diffuse functions. Hf to Hg instead have cc-pwCVTZ-PP and cc-pwCVQZ-PP, with core potentials. The valence is correlated, with any shells just under it, and the rest is frozen. It isn't extrapolated to a complete basis.", "thermal_terms": "An ideal gas at 1 bar, of rigid rotors with PBE0-D3(BJ)'s unscaled harmonic vibrations. The entropy of modes under about 100 cm⁻¹ is damped by Grimme's formula. Only one conformer counts, so entropies and free energies of floppy molecules are rough. All the methods share these terms, and the spin–orbit shift.", "charges_and_bond_orders": "Intrinsic charges and spin populations come from the DFT code's own form of intrinsic atomic orbitals, and bond orders are Wiberg–Mayer indices in similar orbitals.", "spin_orbit_coupling": "Its shift is that of self-consistent two-component PBE0, in a triple-zeta basis with spin–orbit core potentials on heavy atoms. A light degenerate radical has its first-order lowering instead, and a free F, Cl or Br atom has its hydride's shift plus that lowering (an atom's from the DFT code's built-in PBE atom)."}, "check_against_measurements": "This reaction counts as unchecked, as the check had too few cases like it. On 30 measured transition metals' bond enthalpies (nearly all to F, Cl or methyl, and none of them to Zr or Hf), ωB97M-V is off by a mean of 18 kJ/mol (4.8%), and passes the marks that were set beforehand.", "check_of_the_search": "Of 139 random reactions that were searched again, with 2.5 times the effort and other random starts, 0 of 263 species and 2 of 32 saddles came out over 4 kJ/mol lower. The largest fall in a barrier was 41 kJ/mol (13%). The reaction enthalpies moved by a mean of 0.1 kJ/mol (0.04%). That leaves out 1 whose repeat hadn't ended.", "products_less_reactants": {"enthalpy_at_298_K_kJ_per_mol": {"ωB97M-V": 465.3, "PBE0-D3(BJ)": 447.8, "r²SCAN-D4": 443.2, "ωB97M(2)": 467.8, "CCSD(T)": 472.7}, "agreement": "The 5 values agree on its sign. They span 29 kJ/mol, or 6% of ωB97M-V's.", "its_parts_kJ_per_mol": {"ωB97M-V electronic energy": 478.8, "spin–orbit shift": -0.8, "PBE0-D3(BJ) zero-point energy": -13.1, "heating to 298 K": 0.5}, "PBE0-D3(BJ)_entropy_at_298_K_J_per_mol_K": 174, "ωB97M-V_Gibbs_energy_at_1_bar_kJ_per_mol": {"298 K": 413, "500 K": 374, "700 K": 335}, "D3(BJ)_dispersion's_part_of_PBE0's_value_kJ_per_mol": 8.5}, "the_broken_bond_in_PBE0-D3(BJ)": {"ligand": "OMe", "distances_Å": {"Zr–O": 1.926}, "bond_order": 0.94, "relaxed_force_constant_N_per_m": 376, "ligand's_intrinsic_charge_e": -0.4, "ligand's_Bader_charge_e": -0.66, "electronic_energy_to_part_the_unrelaxed_fragments_kJ_per_mol": 493, "their_relaxation_afterwards_kJ_per_mol": {"the rest": -28, "the ligand": -5}}, "ceilings_on_the_rate": {"method": "A rough ceiling, as no path was searched: the equilibrium constant, times the rate at which the two products would rejoin if every collision of hard spheres 5 Å across did so, and at most kT/h. A barrier to rejoining, a change of spin or the need to line up makes the real rate lower, perhaps by powers of ten. It's the forward rate alone, in the high-pressure limit, so a small molecule at a reactor's pressure can be far slower, and a surface far faster. The rates aren't checked against measurements, and an error of 10 kJ/mol changes one 8-fold at 300 °C. The methods share their entropies, whose error can be tenfold too, and isn't in the spread.", "200 °C": {"log10_of_the_rate_per_s": {"ωB97M-V": -32.1, "PBE0-D3(BJ)": -30.1, "r²SCAN-D4": -29.6, "ωB97M(2)": -32.3, "CCSD(T)": -32.9}, "spread_across_methods_in_powers_of_ten": 3.3, "in_ωB97M-V": {"set_by": "the products' parting", "ΔH_kJ_per_mol": 464, "log10_of_the_prefactor_of_exp(−ΔH/RT)_per_s": 19.2}}, "300 °C": {"log10_of_the_rate_per_s": {"ωB97M-V": -23.0, "PBE0-D3(BJ)": -21.4, "r²SCAN-D4": -21.0, "ωB97M(2)": -23.2, "CCSD(T)": -23.7}, "spread_across_methods_in_powers_of_ten": 2.7, "in_ωB97M-V": {"set_by": "the products' parting", "ΔH_kJ_per_mol": 463, "log10_of_the_prefactor_of_exp(−ΔH/RT)_per_s": 19.2}}, "400 °C": {"log10_of_the_rate_per_s": {"ωB97M-V": -16.6, "PBE0-D3(BJ)": -15.3, "r²SCAN-D4": -14.9, "ωB97M(2)": -16.8, "CCSD(T)": -17.2}, "spread_across_methods_in_powers_of_ten": 2.3, "in_ωB97M-V": {"set_by": "the products' parting", "ΔH_kJ_per_mol": 462, "log10_of_the_prefactor_of_exp(−ΔH/RT)_per_s": 19.2}}}, "species": [{"species": "Zr(OMe)3(OiPr)", "name": "isopropoxotrimethoxozirconium", "formula": "C6H16O4Zr", "spin": "singlet", "starts_relaxed": {"by the learned potential": 40, "by DFT, until clearly higher": 3}, "in_PBE0-D3(BJ)": {"bonds_to_the_centre": [{"ligand": "OMe", "count": 3, "distances_Å": {"Zr–O": 1.926}, "bond_order": 0.94, "relaxed_force_constant_N_per_m": 376, "ligand's_intrinsic_charge_e": -0.4}, {"ligand": "OiPr", "count": 1, "distances_Å": {"Zr–O": 1.925}, "bond_order": 0.96, "relaxed_force_constant_N_per_m": 367, "ligand's_intrinsic_charge_e": -0.39}], "angles_degrees": {"O–Zr–O": [109, 110]}, "centre's_charge_e": {"intrinsic": 1.6, "Bader": 2.65}, "dipole_moment_D": 0.2, "highest_filled_level_eV": -7.47, "orbital_gap_eV": 7.19, "zero_point_energy_kJ_per_mol": 581.6, "entropy_at_298_K_J_per_mol_K": 591, "strongest_harmonic_infrared_bands_[cm⁻¹,km/mol]": [[521, 280], [1204, 559], [1214, 1417], [2999, 396], [3066, 241]], "atoms_Å": "Zr 0.000 0.000 0.000; C 0.353 -1.596 -2.879; O 0.195 -0.935 -1.673; H -0.566 -1.551 -3.472; H 0.600 -2.651 -2.716; H 1.160 -1.146 -3.468; C -0.096 -2.170 2.498; O -0.064 -1.264 1.452; H 0.017 -3.196 2.131; H -1.046 -2.106 3.041; H 0.715 -1.973 3.209; C -2.773 1.807 -0.041; O -1.624 1.034 -0.020; H -3.437 1.541 0.789; H -2.529 2.871 0.046; H -3.324 1.660 -0.977; C 1.949 3.471 0.744; C 2.521 2.076 0.573; C 3.245 1.601 1.819; O 1.500 1.181 0.248; H 1.240 3.487 1.576; H 2.741 4.194 0.952; H 1.425 3.783 -0.160; H 3.234 2.091 -0.262; H 4.078 2.264 2.062; H 3.636 0.593 1.673; H 2.558 1.583 2.668"}}, {"species": "Zr(OMe)2(OiPr)", "name": "isopropoxodimethoxozirconium", "formula": "C5H13O3Zr", "spin": "doublet", "⟨S²⟩_in_ωB97M-V": 0.751, "starts_relaxed": {"by the learned potential": 32, "by DFT, until clearly higher": 2}, "in_PBE0-D3(BJ)": {"bonds_to_the_centre": [{"ligand": "OMe", "count": 2, "distances_Å": {"Zr–O": 1.923}, "bond_order": 0.98, "relaxed_force_constant_N_per_m": 375, "ligand's_intrinsic_charge_e": -0.39}, {"ligand": "OiPr", "count": 1, "distances_Å": {"Zr–O": 1.921}, "bond_order": 1.0, "relaxed_force_constant_N_per_m": 373, "ligand's_intrinsic_charge_e": -0.38}], "angles_degrees": {"O–Zr–O": [120]}, "centre's_charge_e": {"intrinsic": 1.17, "Bader": 2.04}, "centre's_intrinsic_spin_population": 1.05, "dipole_moment_D": 0.17, "highest_filled_level_eV": -4.35, "orbital_gap_eV": 3.19, "zero_point_energy_kJ_per_mol": 473.0, "entropy_at_298_K_J_per_mol_K": 532, "strongest_harmonic_infrared_bands_[cm⁻¹,km/mol]": [[1053, 155], [1181, 153], [1204, 1240], [3006, 279], [3075, 139]], "atoms_Å": "Zr 0.000 0.000 0.000; C 2.573 -0.029 -2.082; O 1.489 -0.016 -1.216; H 3.501 0.208 -1.552; H 2.685 -1.015 -2.543; H 2.438 0.707 -2.882; C 0.485 0.172 3.270; O 0.299 0.103 1.896; H 1.069 -0.683 3.623; H 1.021 1.087 3.541; H -0.476 0.171 3.795; C -3.044 -1.011 -2.502; C -3.089 -0.256 -1.187; C -3.970 -0.944 -0.163; O -1.793 -0.109 -0.680; H -2.651 -2.018 -2.343; H -2.398 -0.498 -3.216; H -4.043 -1.094 -2.937; H -3.487 0.750 -1.374; H -3.593 -1.949 0.041; H -4.997 -1.026 -0.524; H -3.976 -0.384 0.773"}}, {"species": "OMe", "name": "methoxyl radical", "formula": "CH3O", "smiles": "C[O]", "spin": "doublet", "⟨S²⟩_in_ωB97M-V": 0.754}], "run_times": ["search over shapes, conformers and spins, with the learned potential OrbMol-v2, 3 runs (5 to 27 atoms): 16 to 181 s each on 4 vCPUs (AMD EPYC).", "PBE0-D3(BJ) relaxations and vibrations, in the DFT code (27 atoms): 475 s on 16 vCPUs (AMD EPYC).", "single points in four functionals, with PBE0's charges and bond orders, in the DFT code (27 atoms): 203 s on 16 vCPUs (AMD EPYC).", "PBE0-D3(BJ) relaxations and vibrations, in the DFT code (22 atoms): 854 s on 8 vCPUs (AMD EPYC).", "single points in four functionals, with PBE0's charges and bond orders, in the DFT code (22 atoms): 422 s on 8 vCPUs (AMD EPYC).", "PBE0-D3(BJ) relaxations and vibrations, in the DFT code (5 atoms): 26 s on 4 vCPUs (AMD EPYC).", "single points in four functionals, with PBE0's charges and bond orders, in the DFT code (5 atoms): 17 s on 4 vCPUs (AMD EPYC).", "PBE0 single points without and with spin–orbit coupling, in the DFT code, 2 runs (22 to 27 atoms): 26 to 134 s each on 8 vCPUs (AMD EPYC).", "CCSD(T) in a triple-zeta basis, and MP2 in a quadruple-zeta one, in the DFT code, 2 runs (22 to 27 atoms): 43 to 69 s each on one H200.", "PBE0 single points without and with spin–orbit coupling, in the DFT code (5 atoms): 7 s on 4 vCPUs (AMD EPYC).", "CCSD(T) in a triple-zeta basis, and MP2 in a quadruple-zeta one, in the DFT code (5 atoms): 16 s on 4 vCPUs (AMD EPYC).", "PBE0-D3(BJ) single points of the two unrelaxed fragments, in the DFT code (22 atoms): 20 s on 8 vCPUs (AMD EPYC)."]}